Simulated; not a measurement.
{"material": "amorphous SiO₂/largely crystalline HfO₂ with an oxide layer of 50% B and 50% Ra", "family": "dipole layers between amorphous silica and largely crystalline hafnia", "design": {"dopant": "Ra", "codopant": "B", "share": 50}, "added_cations_1e14_per_cm2": {"B": 3.63, "Ra": 3.63}, "method": "Learned potentials made this structure. NEP89 quenched the two films, and PET-MAD relaxed them, and then, with every mass set to 25 u, melted the middle of the stack at 5000 K, held it at 3200 K for 4.5 ps, cooled it to 1400 K in 9 ps and then to 100 K, and relaxed it. r²SCAN at 500 eV (PAW, Γ point, dipole correction) then relaxed it for up to 12 steps, towards 0.12 eV/Å. Atoms tagged 0 stayed where the potentials put them, and those tagged 2 moved as one body. The undoped stacks' and crystalline oxides' values were calculated beforehand in the DFT code, with the same PAW files. A threshold shift is the vacuum step of a blank, which is the same stack with a layer of HfO₂, less this stack's.", "check_against_measurements": "This method missed its check: for six elements, differences between mean shifts were 0.32 V off, where 0.25 was allowed and predicting no change gives 0.44. That supports a large change's direction, and not its size. The other quantities are unchecked. No measured shift was compared for B. No measured shift was compared for Ra.", "limits": "There is no silicon channel, gate metal or fixed charge, and the layer was put at the interface by hand. The potentials have no explicit long-range electrostatics. PET-MAD's energies favour large dipoles more than r²SCAN's do, so it probably exaggerates differences between layers. The slab's free faces can set its gap. The melt's height is fixed by an assumed volume for each oxide, which the added thickness mostly repeats.", "note": "This is one small glass. Its step scatters from glass to glass by 0.6 to 1.2 V, depending on the layer, so only the mean of many is a prediction. A state's shares are as the DFT code divides it among the atoms, and another division would give other shares.", "zero_of_the_shifts": "The blank only adds HfO₂ to HfO₂, which should shift nothing, yet its vacuum step lies 0.26 ± 0.05 V from that of the stack with no layer, for an unknown cause. So the zero of these shifts is unsure by about that much, and those from the blank were mostly more negative than the measured ones.", "threshold_shift_of_all_cells_V": {"mean": -0.933, "standard_error": 0.08, "cells": 128, "mean_from_the_stack_with_no_layer": -0.669}, "r2SCAN": {"vacuum_step_hafnia_less_silica_eV": -0.859, "slab_gap_eV": 4.195, "highest_filled_state_shares": {"Si": 0.0, "O": 0.96, "Hf": 0.04, "Ra": 0.0, "B": 0.0}, "lowest_empty_state_shares": {"Si": 0.0, "O": 0.4, "Hf": 0.6, "Ra": 0.0, "B": 0.0}, "threshold_shift_V": -0.919, "largest_force_left_eV_per_angstrom": 0.059, "dopants": {"B": {"effective_coordination_number": 2.93, "oxygen_bond_angstrom": 1.369, "share_of_its_oxygens_on_Si": 0.27, "share_of_its_oxygens_on_Hf": 0.73}, "Ra": {"effective_coordination_number": 7.68, "oxygen_bond_angstrom": 2.921, "share_of_its_oxygens_on_Si": 0.28, "share_of_its_oxygens_on_Hf": 0.76}}, "Si_O_Si_bridges": 45, "oxygens_on_one_Si": 6, "O_O_bonds": 0}, "structure_from_the_learned_potentials": {"cell_angstrom": [10.5, 10.5, 29.0], "elements": "Si O O Si O O O O O O O O O O Si O O O O Si O Si O Si O O O Si O O Si O Si Si O O O O O Si O O Si Si Si Si Si O O O O O O Si Si O O O Si Si Si Si O O O O O O Si Si O O O O O Hf O O Hf Hf O O O Hf Hf O Hf O Hf O O Hf O O O O O O O O O O Hf Hf O Hf O Hf Hf Hf O O Hf O O O O O O O O Hf O O O O O O Hf O O Hf O Hf Hf O Hf O Hf Hf Hf O O O O O O Ra O B B O O O B O Ra Ra B Ra O O", "tags": "011000001100101101111111010100100110011011101011111001101100001100000110122221121212221222111222221221211121111121112211121121211222111122212122111111111111111111", "positions_angstrom": [[5.218, 5.362, 7.847], [2.609, 6.022, 14.171], [10.245, 1.989, 9.079], [4.324, 3.213, 5.958], [1.137, 1.319, 5.774], [6.629, 0.207, 5.976], [0.399, 10.289, 7.928], [4.559, 6.758, 7.288], [0.204, 4.497, 9.446], [7.288, 0.036, 14.367], [2.836, 3.386, 5.316], [2.194, 7.564, 6.504], [1.033, 8.37, 9.763], [7.838, 1.337, 8.094], [0.947, 3.079, 9.033], [8.285, 5.868, 9.842], [4.456, 1.588, 6.087], [9.158, 9.411, 9.739], [6.378, 6.608, 11.377], [0.756, 0.103, 12.97], [5.593, 5.283, 9.405], [4.445, 9.805, 9.339], [3.795, 0.25, 10.51], [7.098, 2.405, 11.756], [0.028, 6.51, 5.355], [9.736, 10.387, 12.326], [10.154, 7.907, 7.509], [1.05, 8.088, 11.363], [5.563, 3.87, 5.082], [4.366, 4.037, 7.381], [2.081, 2.768, 11.795], [4.326, 9.26, 6.135], [7.028, 4.199, 5.784], [9.202, 4.889, 8.919], [9.975, 7.918, 11.731], [3.38, 8.829, 8.5], [7.637, 2.713, 5.992], [5.449, 8.832, 10.236], [3.629, 2.485, 12.128], [1.472, 2.885, 6.052], [5.573, 8.326, 13.066], [7.58, 8.963, 11.862], [6.127, 8.177, 11.553], [0.607, 7.782, 6.186], [1.48, 5.666, 13.013], [0.201, 0.11, 6.307], [9.096, 9.235, 11.37], [6.895, 3.99, 11.375], [1.186, 1.577, 12.404], [7.448, 2.27, 13.348], [1.969, 4.222, 18.322], [1.792, 2.91, 7.644], [9.182, 0.542, 5.995], [6.827, 5.361, 10.472], [8.642, 2.089, 9.245], [9.522, 5.233, 7.405], [8.224, 3.611, 8.951], [2.0, 2.84, 10.205], [10.381, 8.952, 8.741], [7.81, 1.194, 6.492], [5.103, 0.162, 6.528], [3.623, 8.076, 7.074], [1.828, 6.754, 11.844], [1.613, 9.356, 12.238], [5.194, 0.178, 8.136], [0.514, 9.245, 5.471], [6.644, 5.122, 7.079], [0.252, 3.848, 5.579], [9.777, 5.136, 5.818], [4.334, 1.0, 11.902], [1.725, 4.154, 12.538], [8.309, 4.967, 5.096], [0.4, 6.484, 19.394], [5.454, 8.466, 22.093], [5.456, 5.747, 21.909], [1.958, 7.001, 23.491], [1.957, 5.748, 21.909], [5.123, 3.664, 17.955], [9.214, 7.386, 20.137], [5.452, 1.746, 23.482], [7.248, 8.169, 20.182], [3.702, 0.453, 23.847], [2.776, 1.568, 18.71], [7.203, 9.584, 22.379], [0.205, 4.339, 22.397], [1.952, 3.221, 22.1], [3.775, 10.396, 18.59], [7.201, 2.893, 23.916], [8.951, 1.746, 23.485], [8.954, 3.224, 22.104], [9.498, 4.4, 17.867], [3.787, 5.29, 18.358], [7.251, 3.945, 20.261], [7.203, 8.148, 23.913], [1.948, 0.498, 21.896], [8.958, 5.752, 21.915], [8.951, 0.499, 21.896], [1.956, 8.468, 22.093], [8.638, 7.153, 18.219], [0.202, 2.893, 23.918], [5.452, 0.495, 21.895], [5.265, 8.88, 18.417], [3.704, 4.336, 22.389], [1.749, 2.884, 19.775], [9.483, 6.179, 15.533], [5.233, 7.67, 20.081], [3.706, 8.15, 23.912], [1.938, 7.836, 19.546], [6.943, 8.034, 17.681], [0.586, 5.67, 17.471], [10.417, 5.766, 13.392], [3.781, 3.854, 20.215], [5.455, 7.0, 23.492], [3.554, 6.579, 19.995], [3.828, 5.208, 16.108], [5.504, 1.042, 19.165], [7.201, 0.451, 23.852], [3.708, 5.704, 23.864], [5.715, 6.374, 18.467], [4.546, 0.372, 16.715], [0.052, 1.862, 19.14], [3.705, 9.584, 22.375], [6.415, 7.76, 15.778], [2.422, 6.704, 17.808], [7.205, 5.705, 23.869], [3.696, 9.161, 20.312], [8.955, 8.471, 22.101], [0.165, 4.076, 20.381], [9.1, 3.215, 19.379], [5.455, 3.22, 22.097], [0.212, 5.705, 23.872], [1.951, 1.746, 23.484], [7.683, 9.903, 17.458], [5.578, 2.943, 19.732], [6.484, 0.916, 17.339], [8.192, 6.695, 13.635], [0.206, 9.586, 22.377], [0.2, 0.451, 23.852], [8.957, 7.003, 23.497], [7.365, 8.516, 14.216], [7.204, 4.338, 22.394], [0.096, 8.842, 20.23], [3.702, 2.894, 23.913], [0.209, 8.149, 23.911], [5.847, 1.431, 11.504], [2.136, 9.309, 18.192], [9.115, 8.564, 15.341], [3.523, 8.738, 14.837], [7.628, 2.308, 18.208], [7.142, 1.383, 14.39], [9.334, 6.19, 14.102], [0.398, 7.638, 16.635], [1.484, 4.804, 15.817], [1.009, 0.067, 14.547], [9.816, 7.538, 15.863], [6.693, 1.989, 15.559], [3.371, 2.334, 15.395], [7.151, 4.61, 16.446], [2.655, 5.371, 15.437], [10.414, 10.41, 17.148], [8.239, 1.774, 10.777], [4.095, 0.294, 13.309]]}, "structure_after_r2SCAN": {"cell_angstrom": [10.5, 10.5, 29.0], "elements": "Si O O Si O O O O O O O O O O Si O O O O Si O Si O Si O O O Si O O Si O Si Si O O O O O Si O O Si Si Si Si Si O O O O O O Si Si O O O Si Si Si Si O O O O O O Si Si O O O O O Hf O O Hf Hf O O O Hf Hf O Hf O Hf O O Hf O O O O O O O O O O Hf Hf O Hf O Hf Hf Hf O O Hf O O O O O O O O Hf O O O O O O Hf O O Hf O Hf Hf O Hf O Hf Hf Hf O O O O O O Ra O B B O O O B O Ra Ra B Ra O O", "tags": "011000001100101101111111010100100110011011101011111001101100001100000110122221121212221222111222221221211121111121112211121121211222111122212122111111111111111111", "positions_angstrom": [[5.218, 5.362, 7.847], [2.294, 6.07, 13.996], [10.257, 1.998, 9.073], [4.324, 3.213, 5.958], [1.137, 1.319, 5.774], [6.629, 0.207, 5.976], [0.399, 10.289, 7.928], [4.559, 6.758, 7.288], [0.193, 4.503, 9.447], [7.088, 0.076, 14.42], [2.836, 3.386, 5.316], [2.194, 7.564, 6.504], [1.029, 8.364, 9.728], [7.838, 1.337, 8.094], [0.949, 3.099, 9.023], [8.27, 5.874, 9.812], [4.456, 1.588, 6.087], [9.134, 9.414, 9.695], [6.346, 6.633, 11.299], [0.775, 0.02, 12.866], [5.579, 5.251, 9.395], [4.423, 9.821, 9.318], [3.748, 0.26, 10.462], [7.069, 2.406, 11.684], [0.028, 6.51, 5.355], [9.728, 10.327, 12.294], [10.154, 7.907, 7.509], [0.969, 7.976, 11.298], [5.563, 3.87, 5.082], [4.366, 4.037, 7.381], [2.062, 2.704, 11.716], [4.326, 9.26, 6.135], [7.028, 4.199, 5.784], [9.197, 4.891, 8.917], [9.882, 7.867, 11.629], [3.38, 8.829, 8.5], [7.637, 2.713, 5.992], [5.444, 8.847, 10.154], [3.601, 2.488, 12.111], [1.472, 2.885, 6.052], [5.478, 8.332, 12.953], [7.522, 9.005, 11.792], [6.084, 8.194, 11.478], [0.607, 7.782, 6.186], [1.243, 5.544, 12.844], [0.201, 0.11, 6.307], [9.05, 9.221, 11.323], [6.901, 4.006, 11.351], [1.218, 1.404, 12.127], [7.406, 2.211, 13.255], [1.67, 4.143, 18.02], [1.792, 2.91, 7.644], [9.182, 0.542, 5.995], [6.818, 5.369, 10.451], [8.654, 2.093, 9.23], [9.522, 5.233, 7.405], [8.228, 3.611, 8.931], [2.06, 2.896, 10.136], [10.381, 8.952, 8.741], [7.81, 1.194, 6.492], [5.103, 0.162, 6.528], [3.623, 8.076, 7.074], [1.628, 6.544, 11.609], [1.568, 9.169, 12.248], [5.194, 0.178, 8.136], [0.514, 9.245, 5.471], [6.644, 5.122, 7.079], [0.252, 3.848, 5.579], [9.777, 5.136, 5.818], [4.318, 1.009, 11.842], [1.554, 4.001, 12.519], [8.309, 4.967, 5.096], [0.145, 6.366, 19.063], [5.168, 8.37, 21.736], [5.169, 5.651, 21.551], [1.671, 6.906, 23.133], [1.67, 5.652, 21.551], [4.826, 3.568, 17.6], [8.974, 7.234, 19.811], [5.166, 1.65, 23.125], [6.977, 8.067, 19.83], [3.416, 0.357, 23.489], [2.454, 1.463, 18.359], [6.917, 9.488, 22.022], [-0.082, 4.243, 22.039], [1.665, 3.125, 21.743], [3.55, 10.334, 18.294], [6.914, 2.798, 23.559], [8.665, 1.65, 23.127], [8.668, 3.129, 21.746], [9.242, 4.248, 17.471], [3.508, 5.178, 18.012], [6.99, 3.921, 19.934], [6.917, 8.052, 23.555], [1.661, 0.402, 21.538], [8.672, 5.657, 21.558], [8.664, 0.403, 21.538], [1.67, 8.372, 21.735], [8.298, 6.861, 17.963], [-0.084, 2.797, 23.56], [5.166, 0.4, 21.537], [4.993, 8.762, 18.152], [3.418, 4.24, 22.032], [1.465, 2.802, 19.445], [9.436, 6.215, 15.282], [4.905, 7.518, 19.76], [3.419, 8.054, 23.554], [1.65, 7.776, 19.06], [6.757, 8.036, 17.546], [0.284, 5.546, 17.141], [10.15, 5.628, 13.108], [3.525, 3.767, 19.867], [5.169, 6.904, 23.134], [3.199, 6.504, 19.623], [3.593, 5.11, 15.794], [5.266, 0.975, 18.831], [6.914, 0.356, 23.494], [3.421, 5.609, 23.506], [5.402, 6.245, 18.2], [4.366, 0.226, 16.45], [-0.246, 1.794, 18.869], [3.419, 9.489, 22.018], [6.262, 7.734, 15.622], [2.15, 6.588, 17.388], [6.919, 5.609, 23.512], [3.37, 9.068, 19.968], [8.669, 8.375, 21.744], [-0.126, 4.016, 20.034], [8.818, 3.15, 19.035], [5.168, 3.124, 21.74], [-0.074, 5.61, 23.515], [1.664, 1.65, 23.126], [7.502, 9.858, 17.259], [5.354, 2.883, 19.348], [6.256, 0.848, 16.999], [7.997, 6.681, 13.499], [-0.08, 9.491, 22.02], [-0.087, 0.356, 23.495], [8.671, 6.907, 23.14], [7.217, 8.536, 14.125], [6.918, 4.243, 22.037], [-0.176, 8.745, 19.833], [3.416, 2.798, 23.555], [-0.077, 8.053, 23.554], [5.802, 1.478, 11.364], [1.994, 9.23, 17.719], [9.05, 8.598, 15.046], [3.387, 8.654, 14.757], [7.295, 2.278, 17.939], [6.896, 1.416, 14.281], [9.164, 6.173, 13.879], [0.023, 7.672, 16.678], [1.245, 4.653, 15.513], [1.077, 0.119, 14.423], [9.651, 7.575, 15.686], [6.257, 2.085, 15.304], [3.162, 2.214, 15.172], [6.832, 4.718, 16.14], [2.398, 5.286, 15.179], [10.26, 10.445, 16.929], [8.242, 1.772, 10.751], [4.118, 0.278, 13.221]]}, "run_times": ["melt and quench of 2 cells with the learned potential PET-MAD, 64 runs (162 atoms): 3,363 to 5,382 s each on 4 vCPUs (AMD EPYC).", "r²SCAN relaxation, 128 runs (162 atoms): 277 to 1,927 s each on 16 vCPUs (AMD EPYC, Intel Xeon).", "HSE06 single point, 4 runs (162 atoms): 402 to 919 s each on 16 vCPUs (AMD EPYC, Intel Xeon)."]}